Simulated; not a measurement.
{"formula": "WSe2", "space_group": "P6_3/mmc", "property": "point defect", "of": {"defect": "Br on Se's site"}, "method": {"name": "r²SCAN+rVV10 supercell at one k-point, searched from several starting structures in PBEsol, corrected for its size, and set against HSE06's band edges", "program": "VASP 6.6.1, with our DFT code for the band edges and the permittivity, and pydefect 0.10.1 for the correction", "known_error": "Twenty donors' levels were 0.15 eV from measured ones on average, but the seven deeper than 0.1 eV were 0.4 off and the worst 1.4; formation energies were 0.5 eV off for Schottky and Frenkel pairs, nearly all in halides, and a like calculation of neutral oxygen vacancies was 0.8 eV off."}, "notes": ["Charges from +1 to −1 were calculated, in a supercell of 54 atoms whose images lie 9.9 Å apart. There, at one mean-value k-point, away from Γ, VASP relaxed nine defect structures with PBEsol, and then, with r²SCAN+rVV10, the best at each charge that the defect held. A relaxation stops, often at its first step in the second functional, once it is predicted to gain under 4 meV more in the first or 8 meV in the second, and that gain is counted. One that runs out of steps may have up to 50 meV left. The size correction (after Kumagai and Oba) uses a static permittivity of 6.4 to 14.6 by axis.", "Br₂ is taken as no richer than at 1000 K and 1 bar, and all else is at 0 K.", "Only the nearest neighbours are listed, so longer bonds may be left out.", "The remaining notes are on the crystal's structure and ground state.", "The gap in r²SCAN+rVV10 is typically 20 to 30% too narrow, by our tests."], "caution": "Some of these results are doubtful; see the notes after them.", "structure": {"cell": {"a": 3.3, "c": 13.149}, "sites": [["W", "2c", "1/3", "2/3", 0.25], ["Se", "4f", "1/3", "2/3", 0.6233]], "relaxed_in": "r²SCAN+rVV10", "starting_structure": "a measured one from the Crystallography Open Database"}, "values": {"host_band_gap_eV": 1.5, "stable_charges": [1, 0], "transition_levels": [{"charges": "+1/0", "above_valence_band_eV": 1.2, "below_conduction_band_eV": 0.3}], "formation_energy_with_fermi_level_at_valence_band_top_eV": {"+1": 0.84, "0": 2.05, "-1": 3.62}, "formation_energy_with_fermi_level_in_mid_gap_eV": 1.59, "growth_for_these_energies": {"favours_the_defect": "most", "chemical_potentials_from_elements_at_0_K_eV": {"Br": -1.08, "Se": -0.92}, "in_equilibrium_with": ["Br₂ gas at 1000 K and 1 bar", "elemental W"]}, "unpaired_electrons": {"+1": 0, "0": 1}}, "ground_state": {"method": "r²SCAN+rVV10", "program": "our DFT code", "energy_above_hull_meV_per_atom": 0, "magnetic_order": "none"}, "notes_on_the_results": {"notes": ["Aligned by the mean electrostatic potential, HSE06's valence-band top lies 0.18 eV below r²SCAN+rVV10's, and its conduction-band bottom 0.20 eV above r²SCAN+rVV10's, whose gap is 1.12 eV with the supercell's settings. These values leave out spin–orbit coupling, which narrows the ground state's gap by 0.08 eV. Unless it is said below, a deep level stays put while those edges move, so its depth changes by that edge's shift.", "With r²SCAN+rVV10, VASP also ran the states that are stable or nearly so in a larger supercell, of 114 atoms whose images lie 14.4 Å apart, but at a charge of 0, a carrier that was held in the first cell didn't stay localised there. So they all keep the first cell's energies, of which that state's is less sure than usual.", "No negative state was found to be stable in the gap (though the crossing (0/−1) lies only 0.07 eV inside the conduction band).", "At a charge of +1, it has 3 W at 2.57 Å, where Se had 3 W at 2.53 Å. At a charge of 0, with one unpaired electron and 65% of the atoms' spin on three W, it has 3 W at 2.60 to 2.64 Å, where Se had 3 W at 2.53 Å.", "The following capture's numbers are only for information, and aren't settled, since a carrier didn't stay localised in the larger supercell. At a charge of 0 the defect can capture a hole from the valence-band top, which frees 1.20 eV. The atoms then move, by 1.2 amu^½ Å in mass-weighted distance, and give 0.03 eV to phonons, so the emission peaks at 1.17 eV. They relax too little within the cell for the phonons' energy to be told from noise, but by a classical estimate the band is 0.09 eV wide at half its height at 300 K. As it came, that energy is 20 meV, for a Huang–Rhys factor of 1.5, which is only for information. The two states' parabolas cross 11.0 eV up, which is the classical barrier to capture without light. Any error in HSE06's gap passes into these energies."]}, "run_times": {"this_property": ["Our DFT code, r²SCAN single point, 2 runs (6 atoms): 4 s (363 k-points) and 6 s (98 k-points) on 4 vCPUs.", "Our DFT code, r²SCAN single point with band energies, 3 runs (6 atoms): from 4 s (98 k-points, bands at 27 k-points) to 15 s (243 k-points, bands at 4 k-points) on 4 vCPUs, summing to 28 s.", "Our DFT code, HSE06 single point with band energies (6 atoms, 128 k-points, bands at 3 k-points): 21 s on 16 vCPUs (AMD EPYC).", "Our DFT code, r²SCAN DFPT Γ-point phonons, permittivity and Born charges with their ground state (6 atoms, 128 k-points, 128-point k-mesh for the density and further k-points of its own for the field's response): 44 s on 4 vCPUs (AMD EPYC 9R45).", "pydefect, finite-size charge corrections, 16 runs: 2 to 3 s each on 4 vCPUs, summing to 34 s.", "Its runs, timed or not, include those on the perfect crystal, and any on an element, but not those behind its hull of competing phases."]}}